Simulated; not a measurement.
{"series": "Ions by the loss of F from CHFBrₙ, in the gas", "what_changes": "the number of Br ligands, n", "about": "These values are gathered from the members' own records, and the series may have further members that aren't given here. A pair of members is compared in the methods that have both. The methods disagree on it if two put it in opposite orders, each by more than any stated margin, and it's otherwise too close to tell if one is within that margin. Signs are counted likewise. A percentage is null where the mean size is within the margin. Agreement between methods doesn't show that they're right.", "quantities": [{"quantity": "the threshold at 0 K of dissociative attachment, with the electron on what is lost, in eV", "methods_and_checks": ["A threshold is the least energy that an electron has to bring for the parts at rest, with no barrier or resonance calculated, and a negative one means that the step gives out energy. Single points in PySCF, in a triple-zeta basis with diffuse functions (quadruple zeta for CCSD(T)), on ωB97X-D3(BJ) structures, with a shared spin–orbit shift and, unless the value is vertical, zero-point energy. A member may never have been made. Each ion has the lowest form that any start reached. Other isomers weren't searched for, and may lie lower. Thresholds of attachment aren't checked against measurements."], "members": [{"member": "e⁻ + CHFBr → CHBr + F⁻", "note": "The methods disagree on the spin of CHBr: the triplet is lower in PBE0-D3(BJ), by up to 0.05 eV. The relaxed CHBr is taken as the singlet in every method. In the reference determinant of CCSD(T), CHBr is a mixture of spins (⟨S²⟩ is 0.43, against 0.00 for a pure singlet), which makes CCSD(T) less sure.", "ωB97M-V": 1.48, "PBE0-D3(BJ)": 1.82, "r²SCAN-D4": 1.68, "B2GP-PLYP-D3(BJ)": 1.51, "CCSD(T)": 1.42}, {"member": "e⁻ + CHFBr2 → CHBr2 + F⁻", "ωB97M-V": 1.3, "PBE0-D3(BJ)": 1.25, "r²SCAN-D4": 1.19, "B2GP-PLYP-D3(BJ)": 1.15, "CCSD(T)": 1.22}], "agreement": {"margin": 0.05, "all methods": {"on_each_member's_sign": {"agree": 2, "disagree": 0}, "on_each_pair's_order": {"agree": 1, "disagree": 0}}, "PBE0-D3(BJ) against ωB97M-V": {"on_each_member's_sign": {"agree": 2, "disagree": 0}, "on_each_pair's_order": {"agree": 1, "disagree": 0}, "mean_difference": 0.145, "mean_absolute_difference_as_percent_of_the_mean_size": 14.0, "mean_absolute_difference_in_changes_between_members_as_percent_of_their_mean_size": 216.7}, "r²SCAN-D4 against ωB97M-V": {"on_each_member's_sign": {"agree": 2, "disagree": 0}, "on_each_pair's_order": {"agree": 1, "disagree": 0}, "mean_difference": 0.045, "mean_absolute_difference_as_percent_of_the_mean_size": 11.2, "mean_absolute_difference_in_changes_between_members_as_percent_of_their_mean_size": 172.2}, "B2GP-PLYP-D3(BJ) against ωB97M-V": {"on_each_member's_sign": {"agree": 2, "disagree": 0}, "on_each_pair's_order": {"agree": 1, "disagree": 0}, "mean_difference": -0.06, "mean_absolute_difference_as_percent_of_the_mean_size": 6.5, "mean_absolute_difference_in_changes_between_members_as_percent_of_their_mean_size": 100.0}, "CCSD(T) against ωB97M-V": {"on_each_member's_sign": {"agree": 2, "disagree": 0}, "on_each_pair's_order": {"agree": 1, "disagree": 0}, "mean_difference": -0.07, "mean_absolute_difference_as_percent_of_the_mean_size": 5.0, "mean_absolute_difference_in_changes_between_members_as_percent_of_their_mean_size": 11.1}}}, {"quantity": "the threshold at 0 K of dissociative ionisation, in eV", "methods_and_checks": ["A threshold is the least energy that an electron has to bring for the parts at rest, with no barrier or resonance calculated, and a negative one means that the step gives out energy. Single points in PySCF, in a triple-zeta basis with diffuse functions (quadruple zeta for CCSD(T)), on ωB97X-D3(BJ) structures, with a shared spin–orbit shift and, unless the value is vertical, zero-point energy. A member may never have been made. Each ion has the lowest form that any start reached. Other isomers weren't searched for, and may lie lower. The check that follows covers only the members that are marked as within it. On 16 measured thresholds of dissociative ionisation (of halomethanes, three hydrides and three carbonyls), ωB97M-V is off by a mean of 0.25 eV (2.1%), which passes the limit of 3% that was set beforehand, as do its trends."], "members": [{"member": "e⁻ + CHFBr → CHBr⁺ + F + 2 e⁻", "ωB97M-V": 13.81, "PBE0-D3(BJ)": 13.87, "r²SCAN-D4": 13.9, "B2GP-PLYP-D3(BJ)": 13.7, "CCSD(T)": 13.71}, {"member": "e⁻ + CHFBr2 → CHBr2⁺ + F + 2 e⁻", "note": "It's within the check.", "ωB97M-V": 12.68, "PBE0-D3(BJ)": 12.59, "r²SCAN-D4": 12.59, "B2GP-PLYP-D3(BJ)": 12.53, "CCSD(T)": 12.64}], "agreement": {"margin": 0.05, "all methods": {"on_each_member's_sign": {"agree": 2, "disagree": 0}, "on_each_pair's_order": {"agree": 1, "disagree": 0}}, "PBE0-D3(BJ) against ωB97M-V": {"on_each_member's_sign": {"agree": 2, "disagree": 0}, "on_each_pair's_order": {"agree": 1, "disagree": 0}, "mean_difference": -0.015, "mean_absolute_difference_as_percent_of_the_mean_size": 0.6, "mean_absolute_difference_in_changes_between_members_as_percent_of_their_mean_size": 13.3}, "r²SCAN-D4 against ωB97M-V": {"on_each_member's_sign": {"agree": 2, "disagree": 0}, "on_each_pair's_order": {"agree": 1, "disagree": 0}, "mean_difference": 0.0, "mean_absolute_difference_as_percent_of_the_mean_size": 0.7, "mean_absolute_difference_in_changes_between_members_as_percent_of_their_mean_size": 15.9}, "B2GP-PLYP-D3(BJ) against ωB97M-V": {"on_each_member's_sign": {"agree": 2, "disagree": 0}, "on_each_pair's_order": {"agree": 1, "disagree": 0}, "mean_difference": -0.13, "mean_absolute_difference_as_percent_of_the_mean_size": 1.0, "mean_absolute_difference_in_changes_between_members_as_percent_of_their_mean_size": 3.5}, "CCSD(T) against ωB97M-V": {"on_each_member's_sign": {"agree": 2, "disagree": 0}, "on_each_pair's_order": {"agree": 1, "disagree": 0}, "mean_difference": -0.07, "mean_absolute_difference_as_percent_of_the_mean_size": 0.5, "mean_absolute_difference_in_changes_between_members_as_percent_of_their_mean_size": 5.3}}}, {"quantity": "the threshold at 0 K of dissociative attachment, with the electron on what remains, in eV", "methods_and_checks": ["A threshold is the least energy that an electron has to bring for the parts at rest, with no barrier or resonance calculated, and a negative one means that the step gives out energy. Single points in PySCF, in a triple-zeta basis with diffuse functions (quadruple zeta for CCSD(T)), on ωB97X-D3(BJ) structures, with a shared spin–orbit shift and, unless the value is vertical, zero-point energy. A member may never have been made. Each ion has the lowest form that any start reached. Other isomers weren't searched for, and may lie lower. Thresholds of attachment aren't checked against measurements."], "members": [{"member": "e⁻ + CHFBr → CHBr⁻ + F", "ωB97M-V": 3.4, "PBE0-D3(BJ)": 3.45, "r²SCAN-D4": 3.44, "B2GP-PLYP-D3(BJ)": 3.38, "CCSD(T)": 3.29}, {"member": "e⁻ + CHFBr2 → CHBr2⁻ + F", "ωB97M-V": 2.94, "PBE0-D3(BJ)": 2.94, "r²SCAN-D4": 2.92, "B2GP-PLYP-D3(BJ)": 2.89, "CCSD(T)": 2.83}], "agreement": {"margin": 0.05, "all methods": {"on_each_member's_sign": {"agree": 2, "disagree": 0}, "on_each_pair's_order": {"agree": 1, "disagree": 0}}, "PBE0-D3(BJ) against ωB97M-V": {"on_each_member's_sign": {"agree": 2, "disagree": 0}, "on_each_pair's_order": {"agree": 1, "disagree": 0}, "mean_difference": 0.025, "mean_absolute_difference_as_percent_of_the_mean_size": 0.8, "mean_absolute_difference_in_changes_between_members_as_percent_of_their_mean_size": 10.9}, "r²SCAN-D4 against ωB97M-V": {"on_each_member's_sign": {"agree": 2, "disagree": 0}, "on_each_pair's_order": {"agree": 1, "disagree": 0}, "mean_difference": 0.01, "mean_absolute_difference_as_percent_of_the_mean_size": 0.9, "mean_absolute_difference_in_changes_between_members_as_percent_of_their_mean_size": 13.0}, "B2GP-PLYP-D3(BJ) against ωB97M-V": {"on_each_member's_sign": {"agree": 2, "disagree": 0}, "on_each_pair's_order": {"agree": 1, "disagree": 0}, "mean_difference": -0.035, "mean_absolute_difference_as_percent_of_the_mean_size": 1.1, "mean_absolute_difference_in_changes_between_members_as_percent_of_their_mean_size": 6.5}, "CCSD(T) against ωB97M-V": {"on_each_member's_sign": {"agree": 2, "disagree": 0}, "on_each_pair's_order": {"agree": 1, "disagree": 0}, "mean_difference": -0.11, "mean_absolute_difference_as_percent_of_the_mean_size": 3.5, "mean_absolute_difference_in_changes_between_members_as_percent_of_their_mean_size": 0.0}}}]}